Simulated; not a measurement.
{"formula": "ZrSiSb2", "space_group": "Pm", "property": "optical response and colour of a metal", "method": {"name": "r²SCAN", "program": "dft", "known_error": "In our tests on 21 metals, its reflectance near 633 nm missed the measured one by 4 percentage points in the median, but by 19 to 28 in copper, TiN and AuAl₂, and in an earlier test by 38 in VN."}, "notes": ["The spectrum is that of independent particles, without local fields or spin–orbit coupling. The free electrons' damping isn't calculated, but taken as 0.1 eV. The transitions between bands are smeared by 0.1 eV, and their lifetimes, which would smooth peaks and dips, are left out.", "A reflectance is a flat surface's at normal incidence, and the colour is that of its mirror reflection in daylight. They and ε are means over polarisations. The film is free-standing and has that mean ε, and the sunlight is AM1.5G. The sphere is far smaller than the wavelength, and a value for a range is a mean over photon energy. The dip is the lowest clear local minimum from 390 to 750 nm, and its place is only rough."], "structure": {"cell": {"a": 4.172, "b": 3.971, "c": 5.812, "beta": 110.97}, "sites": [["Zr", "1a", 0, 0, 0], ["Si", "1b", 0.0851, 0.5, 0.3563], ["Sb", "1a", 0.6872, 0, 0.4192], ["Sb", "1b", 0.4161, 0.5, 0.8293]], "relaxed_in": "r²SCAN", "starting_structure": "a calculated one from the Alexandria database"}, "values": {"unscreened_plasma_energy_of_free_electrons_eV": null, "polarisation_of_plasmon_and_onset": "none, as they are those of the mean ε", "lowest_plasmon_eV": null, "interband_onset_eV": null, "reflectance_percent": {"450 nm": 54, "550 nm": 55, "633 nm": 58, "650 nm": 58}, "permittivity_at_633_nm": {"ε1": 12, "ε2": 29}, "dip_in_reflectance": {"wavelength_nm": 480, "reflectance_percent": 53}, "interband_ε2": {"0.5 eV": 38, "0.75 eV": 36, "1 eV": 22, "1.25 eV": 22, "1.5 eV": 27, "2 eV": 29, "3 eV": 27, "5 eV": 13}, "colour_CIELAB": {"L*": 79, "a*": 2, "b*": 1, "C*": 2}, "sunlight_absorbed_by_an_opaque_piece_percent": 44, "daylight_through_a_10_nm_film_percent": 16, "width_of_hyperbolic_range_eV": 0.0, "absorption_of_a_small_sphere_in_water_um2_per_um3": {"400 to 700 nm": 8.5, "700 to 1350 nm": 2.3}, "mean_interband_ε2_from_800_to_2500_nm": 28}, "ground_state": {"method": "r²SCAN", "program": "dft", "energy_above_hull_meV_per_atom": 56, "magnetic_order": "none"}, "notes_on_the_results": {"notes": ["In this method it is a semimetal, whose few free carriers depend on how the Fermi level is smeared. Their plasma energy comes out about 1.2 eV (1.5 along b, 1.1 at 10° from a and 0.7 at 31° from c), which is too rough to count as a value, and the plasmon gets none either.", "Up to 8 eV, the mean ε₂ of the transitions between bands has a local peak of 33 at 1.7 eV. It is already over 1 at 0.3 eV, the lowest energy that is looked at, so no onset is given.", "At 633 nm, by axis, ε is −0.48 + 27i along b, 5.1 + 35i at 8° from a and 32 + 26i nearly perpendicular to the ab plane. Depending on the polarisation, the reflectance runs from 56 to 60%, a contrast of 4 points.", "The absorption of a small sphere of it in water has no strong, clear peak between 0.5 and 5 eV, but rises to 39 μm² per μm³ by 5 eV. The sphere's plasmon needs ε₁ near −3.5 and a small ε₂.", "From 2.91 eV to 3.77 eV, ε₁ is negative for one polarisation and positive for another, and that is the widest of several such stretches. But to count as hyperbolic it has to be larger in size than ε₂ in both, and no such range is 0.05 eV wide. Within that stretch it comes nearest at 3.35 eV, where ε is −3.9 + 30i at 43° from c and 2.6 + 20i along b."]}, "run_times": {"this_property": ["r²SCAN single point with independent-particle optics (4 atoms, 648 k-points, 55 bands, k·p interpolation between the k-points): 71 s on 4 vCPUs (AMD EPYC)."]}}